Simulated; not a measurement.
{"formula": "ScRh3Ga2", "space_group": "P-3m1", "property": "surface energy and work function", "of": {"face": "(1 0 -1 0)", "termination": "RhGa, with ScRh at 1.25 Å beneath it as cut"}, "method": {"name": "r²SCAN on a slab", "program": "dft", "known_error": "In our r²SCAN tests, work functions were 0.2 eV too low on average and up to 0.7 (37 faces of 16 crystals), and five elements' mean surface energies within 21% of measurement; compounds' are untested."}, "notes": ["The surface stress is rough: in our test on one face of a metal, it went from 0.8 to 1.9 N/m with the mesh and the thickness.", "The cut breaks 26.2 Rh–Ga (2.61 to 2.67 Å), 8.7 Rh–Rh (3.01 Å), 8.7 Sc–Ga (3.03 Å) and 8.7 Sc–Rh (2.69 Å) bonds per nm², for the two new faces together.", "The slab is bare and stoichiometric. A learned potential (PET-OMat) chose its cut and starting positions, from which r²SCAN relaxed it. A reconstruction may have been missed, and no other thickness was tried."], "caution": "The crystal's structure or ground state is in some doubt; see the notes after the results.", "values": {"surface_energy_J_per_m2": 1.91, "work_function_eV": 4.34, "tensile_surface_stress_averaged_over_directions_N_per_m": 1.6, "outer_atoms_move_out_from_slab_middle_A": {"Rh": -0.16, "Ga": -0.1}}, "structure": {"cell": {"a": 4.339, "c": 5.285}, "sites": [["Sc", "1a", 0, 0, 0], ["Rh", "1b", 0, 0, 0.5], ["Rh", "2d", "1/3", "2/3", 0.1849], ["Ga", "2d", "1/3", "2/3", 0.6763]], "relaxed_in": "r²SCAN", "starting_structure": "a guess, made by putting other elements into another crystal's structure, and relaxing or resizing it with learned potentials", "slab": {"atoms": 24, "thickness_A": 15.0, "surface_cell": {"a": 4.34, "b": 5.29, "gamma": 90.0}}}, "ground_state": {"method": "r²SCAN", "program": "dft", "energy_above_hull_meV_per_atom": 3, "magnetic_order": "none"}, "notes_on_the_results": {"notes": ["The remaining notes are on the crystal's structure and ground state.", "Learned potentials relaxed some other structures of this formula and put them higher, and DFT didn't calculate them, so one may still be lower."]}, "run_times": {"this_property": ["The learned potential PET-OMat, first guess at the structure, which DFT may not use (6 atoms): 10 s on 4 vCPUs (AMD EPYC).", "The learned potential PET-OMat, screening and relaxations of candidate slabs, 4 runs (at most 112 atoms): from 25 s (1 face) to 1.9 min (14 faces) on 16 vCPUs, summing to 3.4 min.", "r²SCAN relaxation in a fixed cell, 5 runs (cell with vacuum): from 13 s (18 atoms, 81 k-points, 7 steps) to 44 s (36 atoms, 45 k-points, 6 steps) on 16 vCPUs (AMD EPYC), summing to 2.6 min.", "r²SCAN single point, 6 runs: from 13 s (18 atoms, 169 k-points, cell with vacuum) to 73 s (36 atoms, 104 k-points, cell with vacuum) on 16 vCPUs, summing to 3.6 min.", "r²SCAN single point, 3 runs (6 atoms): from 14 s (13×13×13 k-mesh) to 2.3 min (2,640 k-points) on 4 vCPUs, summing to 4.2 min.", "Together these used 2.9 vCPU-hours.", "These runs were for 5 cuts of its faces together."]}}